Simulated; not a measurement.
{"property": "core-level binding energies and their shifts (XPS)", "surface": "Si(100)-(2×1), with one F on each dimer atom", "species": "ClF3 (chlorine trifluoride), after a reaction on the surface. It is split into Cl (bonded to the surface's Si) and 3 × F (bonded to the surface's Si). Within the adsorbate 3 Cl–F bonds opened. Within the slab 2 Si–Si bonds opened.", "structure_from": "r²SCAN+rVV10 in our DFT code relaxed it, after a search with a learned potential. That search was for the whole adsorbate and met this product on the way, so other products may lie lower, and the barrier to it wasn't calculated. In that functional it lies at -11.68 eV from the clean slab and the free adsorbate.", "series": ["Core levels of the products of the adsorption of fluorinating gases on Si(100)-(2×1), with one F on each dimer atom, changing the gas", "Core levels of the products of the adsorption of the compounds MF3 on Si(100)-(2×1), with one F on each dimer atom, changing the central atom M", "Core levels of the products of the adsorption of ClF3 on Si(100), changing how the surface is ended"], "slab": "The slab was cut from the bulk crystal, with 7 atomic layers and an H-capped back. The lowest 2 layers and their H are held. Here its cell has 56 Si, 16 H, 11 F and Cl in all, on 1.18 nm², which makes 0.85 of the added species per nm².", "definition": "A binding energy is the energy that takes one electron out of that atom's core shell, with the other electrons relaxed and the nuclei held, as in the main line of an X-ray photoelectron spectrum (XPS). It counts from the clean face's vacuum level, with the substrate's own lines held where they are on the clean face, as spectra are aligned in practice. A measured spectrum counts from the sample's Fermi level, and so lies several eV lower, so it's the distances between the lines here, the substrate's included, that compare with one. A shift is this line less the other, so that a positive one is a higher binding energy. Its initial-state part is the change in the depth of the shell's Kohn–Sham level without a hole, and its final-state part is the rest, which is negative where the hole is better screened. Satellites, multiplets and vibrations are left out.", "method": "Plane-wave PAW DFT in VASP 6.6.1, in r²SCAN, HSE06 and PBEsol, all on that one structure, with a cutoff of 450 eV, real-space projectors, Gaussian smearing of 0.05 eV, a shifted 2×2 mesh, and the Coulomb kernel cut off across the vacuum. The PAW files are Si_GW, H, F and Cl_GW. Each energy is the difference of two self-consistent total energies, with and without the hole (ΔSCF). The hole is spherical and has no spin, and the rest of the core is frozen. The runs have no spin. The electron leaves the slab. Our own classical correction turns the thin slab, with a hole in every cell, into a thick solid with one hole. It treats the hole as a charge in a layered dielectric (after Komsa and Pasquarello, Phys. Rev. Lett. 110, 095505, 2013), whose permittivity is the slab's own answer to a field in r²SCAN. With a hole the bands' fillings are held, with few or no empty bands, so VASP's warnings of too few bands and of their order are expected. The energy is minimised until a step gains under 3 meV, or for at most 16 steps (twice, if those still gain over 30), in PBEsol from the ground state's orbitals, and then in each other functional from the last one's. That aims at the state which grows out of the ground state, though where the hole pulls an empty level down, electrons can drift into it. HSE06 took one point of that mesh, plus r²SCAN's change from there to the whole mesh. Charges are Bader's, from critic2, and count the hole's own. They're only a rough guide to a shift, since a hole makes its atom's basin swell, and the border between two atoms of one element moves easily. So a species' gain of Bader electrons overstates what the hole draws from the slab, most of all where its atom is bonded to the surface. A bond here is a distance within about 0.4 Å of the sum of two covalent radii.", "scale": "The calculation gives only differences, so each functional is made to match one measured line of each element, which no shift depends on: Cl 2p3/2 at 207.39 eV in HCl gas (as given by Beach, 1985); F 1s at 694.31 eV in HF gas (as given by Beach, 1985); Si 2p3/2 at 107.1 eV in SiH4 gas (our estimate from the 107.3 eV that Ozaki et al., 2016 give for Si 2p, which we take for the doublet's centre).", "known_errors": "Our lab check was on bare and ended faces of Si, Ge, diamond and SiC, small organic molecules on Si and Ge, and bare III–V faces. r²SCAN missed 31 measured shifts between two lines of one element in one sample by 0.12 eV on average, or 25% of their mean size (HSE06 by 0.12 eV and PBEsol by 0.14 eV), and by 0.6 at most, and had the right sign in 24 of the 25 of 0.2 eV or more. It missed 6 distances between lines of unlike elements by 0.17 eV on average, or 0.06% (HSE06 by 0.16 eV and PBEsol by 0.24 eV), and by 0.3 at most. In a change of those from one species or surface to another it missed by 0.23 eV, or 25% of the changes' mean size. That met our own marks. On the molecules by which we chose the PAW files, r²SCAN's shifts differed on average from those of all-electron PySCF, whose whole core relaxes, by 0.09 eV for Cl (3%; 7 molecules; 0.03 eV in the final-state part alone), 0.03 eV for F (3%; 8 molecules; 0.01 eV in the final-state part alone) and 0.18 eV for Si (7%; 6 molecules; 0.11 eV in the final-state part alone). In tests on a few insulators and semiconductors, a line moved by 0.03 eV on average and 0.16 at most with the holes twice as far apart, at the same coverage (21 holes, in PBEsol); by 0.03 eV on average and 0.10 at most with a thicker slab (9 holes, in PBEsol); by 0.01 eV on average and 0.08 at most with a finer k-mesh (15 holes, in PBEsol); by 0.03 eV on average and 0.13 at most with a cutoff of 600 eV and exact projectors (9 holes, in r²SCAN). No shift of a surface species from a free molecule was checked against measurements, and such a one also has the error of the face's vacuum level. The lines are for this coverage, and include the field of the species in the other cells. In three PBEsol tests outside metals, a quarter of the coverage moved a line by 0.14 to 0.37 eV, or 14 to 27% of the species' change to the vacuum level. A line also depends on its structure: bonds 0.02 Å shorter moved one molecule's Hf 4f by 0.22 eV.", "substrate": {"about": "Its own lines are of a hole on one atom near the clean slab's middle, which is only 6 Å under its outermost atoms, moved by their initial-state shifts to the mean of that element's atoms there.", "binding_energy_eV": {"Si 2p3/2": {"r²SCAN": 105.54, "HSE06": 105.72, "PBEsol": 105.63}}, "standard_deviation_of_those_atoms'_levels_in_r²SCAN_eV": {"Si": 0.11}, "electronic_permittivity_in_the_slab's_middle_in_r²SCAN": 11.3, "change_of_the_vacuum_level_from_the_clean_face's_in_r²SCAN_eV": -0.07}, "lines": [{"line": "Cl 2p3/2", "atom": "Cl1", "which_is": "Cl, bonded to Si of the surface", "atoms_like_it_with_itself": 1, "bond_lengths_ang": {"surface Si": [2.01]}, "height_over_the_clean_face's_outermost_heavy_atom_ang": 0.9, "binding_energy_eV": {"r²SCAN": 205.74, "HSE06": 205.76, "PBEsol": 205.67}, "shifts": [{"from": "free ClF3's Cl bonded to 3 F", "eV": {"r²SCAN": -7.05, "HSE06": -7.36, "PBEsol": -6.91}, "initial-state_part_in_r²SCAN_eV": -4.91, "final-state_part_in_r²SCAN_eV": -2.14}], "in_r²SCAN": {"bader_charge_without_and_with_the_hole_e": [-0.7, 0.05], "species'_gain_of_bader_electrons_with_the_hole": 0.24, "correction_for_the_hole's_images_already_included_eV": 2.78}}, {"line": "F 1s", "atom": "F2", "which_is": "F, bonded to Si of the surface", "atoms_like_it_with_itself": 3, "bond_lengths_ang": {"surface Si": [1.6]}, "height_over_the_clean_face's_outermost_heavy_atom_ang": -1.0, "binding_energy_eV": {"r²SCAN": 692.34, "HSE06": 692.29, "PBEsol": 692.18}, "shifts": [{"from": "free ClF3's F bonded to Cl (the mean of 3 such atoms, at 693.16 eV in r²SCAN, which lie from 692.35 to 694.77)", "eV": {"r²SCAN": -0.82, "HSE06": -0.82, "PBEsol": -1.0}, "initial-state_part_in_r²SCAN_eV": 0.36, "final-state_part_in_r²SCAN_eV": -1.18}], "in_r²SCAN": {"bader_charge_without_and_with_the_hole_e": [-0.85, -0.05], "species'_gain_of_bader_electrons_with_the_hole": 0.13, "range_of_the_like_atoms'_initial-state_shifts_from_this_one_eV": [-0.27, 0.11], "correction_for_the_hole's_images_already_included_eV": 2.51}}, {"line": "Si 2p3/2", "atom": "Si3", "which_is": "surface Si bonded to F and Si, and to F and Cl of the species", "atoms_like_it_with_itself": 1, "bond_lengths_ang": {"F": [1.59], "Si": [2.35], "species F": [1.6], "species Cl": [2.01]}, "height_over_the_clean_face's_outermost_heavy_atom_ang": -0.7, "binding_energy_eV": {"r²SCAN": 108.59, "HSE06": 108.72, "PBEsol": 108.37}, "shifts": [{"from": "the substrate's own line", "eV": {"r²SCAN": 3.05, "HSE06": 3.0, "PBEsol": 2.74}, "initial-state_part_in_r²SCAN_eV": 1.73, "final-state_part_in_r²SCAN_eV": 1.32}], "in_r²SCAN": {"bader_charge_without_and_with_the_hole_e": [2.25, 1.95], "correction_for_the_hole's_images_already_included_eV": 2.54}}, {"line": "Si 2p3/2", "atom": "Si4", "which_is": "surface Si bonded to 3 Si, and to F of the species", "atoms_like_it_with_itself": 1, "bond_lengths_ang": {"Si": [2.32, 2.33, 2.38], "species F": [1.64]}, "height_over_the_clean_face's_outermost_heavy_atom_ang": -2.8, "binding_energy_eV": {"r²SCAN": 106.59, "HSE06": 106.77, "PBEsol": 106.57}, "shifts": [{"from": "the substrate's own line", "eV": {"r²SCAN": 1.05, "HSE06": 1.05, "PBEsol": 0.93}, "initial-state_part_in_r²SCAN_eV": 0.68, "final-state_part_in_r²SCAN_eV": 0.37}], "in_r²SCAN": {"bader_charge_without_and_with_the_hole_e": [0.67, -0.38], "correction_for_the_hole's_images_already_included_eV": 2.25}}, {"line": "Si 2p3/2", "atom": "Si5", "which_is": "surface Si bonded to F and 2 Si, and to F of the species", "atoms_like_it_with_itself": 1, "bond_lengths_ang": {"F": [1.6], "Si": [2.34, 2.34], "species F": [1.58]}, "height_over_the_clean_face's_outermost_heavy_atom_ang": -1.5, "binding_energy_eV": {"r²SCAN": 107.71, "HSE06": 107.87, "PBEsol": 107.57}, "shifts": [{"from": "the substrate's own line", "eV": {"r²SCAN": 2.17, "HSE06": 2.14, "PBEsol": 1.94}, "initial-state_part_in_r²SCAN_eV": 1.22, "final-state_part_in_r²SCAN_eV": 0.95}], "in_r²SCAN": {"bader_charge_without_and_with_the_hole_e": [1.56, 0.93], "correction_for_the_hole's_images_already_included_eV": 2.34}}], "agreement_of_the_functionals": {"shifts_whose_sign_they_agree_on": 5, "shifts_whose_sign_they_disagree_on": 0, "their_mean_span": "0.26 eV, or 9% of the shifts' mean size"}, "clean_face's_top_atoms'_binding_energies_in_r²SCAN_eV": ["F bonded to Si, 0.0 Å deep: 691.65", "Si bonded to F and 3 Si, 1.5 Å deep: 106.64", "Si bonded to 4 Si, 2.7 Å deep: 105.44"], "structure": {"about": "In Å, with z along the outward normal. The atoms with lines are numbered, and the rest of the species and the slab's nearest atoms follow.", "cell_ang": [[10.872, 0.0, 0.0], [0.0, 10.872, 0.0], [0.0, 0.0, 22.0]], "atoms": ["Cl1 0.00 0.00 0.00", "F2 -2.15 0.65 -1.91", "Si3 -0.61 1.00 -1.63", "Si4 -2.05 -1.87 -3.70", "Si5 2.02 -3.13 -2.37", "F 1.30 -2.47 -1.12", "F -0.82 -1.29 -2.79", "F -0.68 2.54 -1.25", "F 3.05 -4.20 -1.77", "Si -0.75 -3.11 -5.17", "Si -2.99 -3.57 -2.41", "Si 0.54 -4.39 -3.67", "Si 3.31 -1.61 -3.60", "Si 0.71 1.15 -3.56", "Si -3.41 -0.31 -4.87", "F -3.67 2.64 -0.89", "Si -3.97 2.93 -2.43", "Si -4.85 1.10 -3.62", "F 2.22 2.37 -0.92", "F -3.39 -3.13 -0.92", "Si 2.59 2.00 -2.44", "Si 1.87 -0.36 -4.97"]}, "run_times": ["the ground state of a slab in VASP, in PBEsol and then r²SCAN, with its answer to a field (84 atoms): 508 s on 16 vCPUs (AMD EPYC).", "the ground state of a slab in VASP, in PBEsol and then r²SCAN and then HSE06 (84 atoms): 435 s on 16 vCPUs (Intel Xeon).", "a core hole of a slab in VASP, in PBEsol and then r²SCAN, 5 runs (84 atoms): 270 to 318 s each on 16 vCPUs (AMD EPYC, Intel Xeon).", "a core hole of a slab in VASP, in PBEsol and then r²SCAN and then HSE06, 5 runs (84 atoms): 324 to 591 s each on 16 vCPUs (AMD EPYC, Intel Xeon)."]}